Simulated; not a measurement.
{"formula": "AsO2", "space_group": "Pnma", "property": "point defect", "of": {"defect": "F on O's site", "site": ["O", "4c", 0.4069, 0.25, 0.4434]}, "method": {"name": "HSE06 supercell at one k-point, with the atoms held where r²SCAN+rVV10 left them after a search in PBEsol, and corrected for its size", "program": "VASP 6.6.1, with our DFT code for the band gap and the permittivities, and pydefect 0.10.1 for the correction", "known_error": "Twenty donors' levels were 0.13 eV from measured ones on average, but the eight deeper than 0.1 eV were 0.3 off and the worst 1.2."}, "notes": ["Charges from +1 to −1 were calculated, in a supercell of 96 atoms whose images lie 11.1 Å apart. There, at one mean-value k-point, away from Γ, VASP relaxed 13 defect structures with PBEsol, and then, with r²SCAN+rVV10, the best at each charge that the defect held. A relaxation stops, often at its first step in the second functional, once it is predicted to gain under 4 meV more in the first or 8 meV in the second, and that gain is counted. One that runs out of steps may have up to 50 meV left. The size correction (after Kumagai and Oba) uses a static permittivity of 5.6 to 14.2 by axis. Of three sites it is on the one that is lowest at a charge of +1, by 0.03 and 0.16 eV in PBEsol. Its other charges were started only there, and on another site its levels may differ.", "Only the nearest neighbours are listed, so longer bonds may be left out.", "The remaining notes are on the crystal's structure and ground state.", "The gap in r²SCAN+rVV10 is typically 20 to 30% too narrow, by our tests."], "caution": "Some of these results are doubtful; see the notes after them.", "values": {"host_band_gap_eV": 5.53, "stable_charges": [1, -1], "transition_levels": [{"charges": "+1/-1", "above_valence_band_eV": 2.83, "below_conduction_band_eV": 2.7}]}, "structure": {"cell": {"a": 8.458, "b": 5.242, "c": 7.251}, "sites": [["As", "4c", 0.0722, 0.25, 0.1731], ["As", "4c", 0.2665, 0.25, 0.8044], ["O", "4c", 0.2495, 0.25, 0.0555], ["O", "4c", 0.4069, 0.25, 0.4434], ["O", "8d", 0.0846, 0.5045, 0.321]], "relaxed_in": "r²SCAN+rVV10", "starting_structure": "a measured one from the Crystallography Open Database"}, "ground_state": {"method": "r²SCAN+rVV10", "program": "our DFT code", "energy_above_hull_meV_per_atom": 0, "magnetic_order": "none"}, "notes_on_the_results": {"notes": ["VASP then ran HSE06 on four of the defect's structures and on the perfect cell, with the atoms held. Those are the states that were stable in r²SCAN or might become so, and the hybrid hasn't tested any other charge. The valence-band top is the perfect cell's highest level, moved by r²SCAN's step from its k-point to the true top, and the gap of 5.5 eV is HSE06's by our DFT code.", "As the Fermi level rises through the gap, the defect's charge goes from +1 to −1. (+1/−1) lies 2.83 eV above the valence-band top and 2.70 eV below the conduction-band bottom. It takes more than one electron at once (negative U), and there the charge 0 lies 0.49 eV higher.", "Counting from the valence-band top, the study from r²SCAN+rVV10's energies, in the same gap, has (+1/−1) at 2.72 eV.", "At a charge of +1, it has 1 As at 1.72 Å, where O had 1 As at 1.63 Å, and lies 0.3 Å off the site. At a charge of −1, it has 1 As at 1.94 Å, where O had 1 As at 1.63 Å (of which 1 As is now 2.71 Å away), and lies 1.1 Å off the site.", "HSE06 often makes so wide a gap too narrow, by a few tenths of an eV or, in the widest, by over 2 eV, so levels may lie further from one edge or both than is given, and one just inside the true gap may be missed.", "The remaining notes are on the crystal's structure and ground state.", "Only estimates put some other structures of this formula higher, so one may still be lower. They rest partly on a stored DFT result in ABINIT's r²SCAN, shifted by a fit to the scale of our DFT code's r²SCAN+rVV10, and partly on structures that a learned potential relaxed, and DFT didn't."]}, "run_times": {"this_property": ["Our DFT code, r²SCAN single point, 2 runs (24 atoms): 12 s (36 k-points) and 29 s (120 k-points) on 4 vCPUs (AMD EPYC).", "Our DFT code, r²SCAN single point with band energies, 3 runs (24 atoms, 36 k-points): from 8 s (bands at 27 k-points) to 12 s (bands at 66 k-points) on 16 vCPUs (AMD EPYC), summing to 31 s.", "Our DFT code, r²SCAN single point with band energies (24 atoms, 64 k-points, bands at 4 k-points): 18 s on 4 vCPUs (AMD EPYC).", "Our DFT code, HSE06 single point with band energies (24 atoms, 24 k-points, bands at 4 k-points): 97 s on 16 vCPUs (AMD EPYC).", "Our DFT code, r²SCAN DFPT Γ-point phonons, permittivity and Born charges with their ground state (24 atoms, 36 k-points, further k-points of its own for the field's response): 63 s on 16 vCPUs (AMD EPYC).", "pydefect, finite-size charge corrections, 25 runs: 2 to 5 s each on 4 vCPUs (AMD EPYC), summing to 74 s.", "Its runs, timed or not, include those on the perfect crystal, and the semilocal search for the defect's structures."]}}